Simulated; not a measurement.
{"formula": "Sc2Mn5AlB2", "space_group": "P4/mbm", "property": "relaxed structure and formation energy", "method": {"name": "r²SCAN", "program": "dft", "known_error": "On magnetic metals in our tests, it missed measured formation enthalpies by 0.08 eV per atom and volumes by 2% on average. Its competing phases and elements may have used any of our builds. Put on one zero, their energies agreed within 0.13 meV per atom in nine of ten, but about one magnetic run in fifty ended in another state."}, "notes": ["A learned potential took the relaxation's first steps, and DFT finished it. No distortion of lower symmetry was looked for, except any that an order of spins or orbitals brings, so the crystal may be unstable against one.", "The hull is built from a list of measured and predicted phases of these elements, in the same method. Most of those were relaxed by a learned potential and then loosely by DFT, which in a few left the potential's cell as it was.", "In our tests the cohesive energies of 22 transition metals missed by 0.4 eV per atom on average, and a compound carries its elements' errors in proportion.", "The states at the Fermi level are averaged over about 0.1 eV.", "A label such as Mn1 counts that element's sites, in the structure's order.", "Our list of phases has no other structure of this formula, so none was compared.", "r²SCAN can give a metal moments that are too large, or that the real one lacks, and can choose the wrong order."], "caution": "Some of these results are doubtful; see the notes after them.", "values": {"formation_energy_eV_per_atom": -0.331, "energy_above_hull_meV_per_atom": 63, "cohesive_energy_eV_per_atom": 4.35, "band_gap_eV": 0.0, "states_at_fermi_level_per_eV_per_atom": 0.55, "unenhanced_sommerfeld_coefficient_mJ_per_K2_per_mol_of_atoms": 1.29, "density_g_per_cm3": 5.29, "volume_Å3_per_atom": 12.98, "magnetic_order": "ferromagnetic", "kind_of_order_is_decided_in_this_method": false, "net_moment_μB_per_formula_unit": 12.23, "dimensions_of_bonding": 3, "is_polar": false, "nearest_neighbours_Å": {"Mn–B": 2.17, "Mn–Al": 2.64, "Sc–B": 2.65}, "neighbours": {"Sc": "3 B (1 at 2.65 and 2 at 2.74 Å), 10 Mn (2 at 2.75, 4 at 2.83 and 4 at 2.88 Å) and 2 Sc at 3.11 Å", "Mn1": "4 B at 2.18 Å, 4 Mn at 2.61 Å and 4 Sc at 2.75 Å", "Mn2": "2 B at 2.17 Å (92° apart), 4 Mn (1 at 2.61, 1 at 2.68 and 2 at 3.02 Å), 2 Al at 2.64 Å and 4 Sc (2 at 2.83 and 2 at 2.88 Å)", "Al": "8 Mn at 2.64 Å [cube]", "B": "6 Mn (4 at 2.17 and 2 at 2.18 Å) and 3 Sc (1 at 2.65 and 2 at 2.74 Å)"}, "shortest_distances_of_other_pairs_Å": {"Al–Al": 3.11, "Sc–Al": 3.37}, "lowest_mixture_of_other_formulas": [{"formula": "Mn", "share_of_atoms": 0.4}, {"formula": "ScB2", "space_group": "P6/mmm", "share_of_atoms": 0.3, "formation_energy_eV_per_atom": -0.903, "structure_is_from": "the Materials Project"}, {"formula": "ScMnAl", "space_group": "P4_122", "share_of_atoms": 0.3, "formation_energy_eV_per_atom": -0.409, "structure_is_from": "our own calculations"}], "energy_above_that_mixture_meV_per_atom": 63}, "structure": {"cell": {"a": 9.129, "c": 3.114}, "sites": [["Sc", "4g", 0.1759, 0.6759, 0], ["Mn", "2c", 0, 0.5, 0.5], ["Mn", "8j", 0.0694, 0.2231, 0.5], ["Al", "2a", 0, 0, 0], ["B", "4g", 0.3815, 0.8815, 0]], "relaxed_in": "r²SCAN", "before_relaxation": {"source": "a calculated one from the Alexandria database", "space_group": "P4/mbm", "cell": {"a": 9.021, "c": 3.059}, "sites": [["Sc", "4g", 0.1733, 0.6733, 0], ["Mn", "2c", 0, 0.5, 0.5], ["Mn", "8j", 0.0698, 0.2225, 0.5], ["Al", "2a", 0, 0, 0], ["B", "4g", 0.3807, 0.8807, 0]]}}, "notes_on_the_results": {"notes": ["The formation energy is relative to hcp Sc (ferromagnetic in r²SCAN, unlike the real metal; the moments lower that metal by about 40 meV per Sc atom), antiferromagnetic δ-Mn (lower in r²SCAN than its usual form), fcc Al and α-rhombohedral B.", "The magnetic order is undecided, since the lowest states are too close to rank with confidence."]}, "run_times": {"relaxation_and_ground_state": ["The learned potential PET-OMat, first guess at the structure, which DFT may not use (20 atoms): 8 s on 4 vCPUs (AMD EPYC).", "r²SCAN single point, 2 runs (20 atoms): 21 s (162 k-points, light settings) and 35 s (40 k-points, spin-polarised) on 4 vCPUs (Intel Xeon).", "r²SCAN single point, 22 runs (spin-polarised): from 15 s (20 atoms, 216 k-points, light settings) to 3.7 min (80 atoms, 54 k-points, light settings) on 16 vCPUs, summing to 19 min.", "r²SCAN relaxation, 5 runs (spin-polarised): from 35 s (20 atoms, 144 k-points, 7 steps) to 89 s (40 atoms, 72 k-points, 5 steps) on 16 vCPUs (Intel Xeon), summing to 4.8 min.", "r²SCAN single point, 2 runs (20 atoms, spin-polarised, light settings): 35 s (144 k-points) and 50 s (162 k-points) on 16 vCPUs (Intel Xeon).", "r²SCAN single point with band energies (20 atoms, 320 k-points, bands at 114 k-points, spin-polarised): 45 s on 16 vCPUs (Intel Xeon).", "Together these used 7.1 vCPU-hours."]}}